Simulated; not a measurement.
{"step": "SiI2* → SiI* + I*", "face": "HfSi(210)", "about": "Part of a network of reactions for the thermal atomic layer deposition of HfSi on itself. The slab was cut from the crystal at rev-vdW-DF2's lattice (a = 6.878, b = 3.778, c = 5.234 Å), and is 6.0 Å thick, with its lowest 42% of atoms held and Si outermost. In rev-vdW-DF2 it had the lowest surface energy of 39 endings of 9 low-index faces that aren't polar, each in its smallest cell, at chemical potentials midway between those of the film's equilibria with its two neighbouring solids. In rev-vdW-DF2's tests of this slab with Cl, CO and an adatom, a finer k-mesh than the energies' moved an energy of adsorption by up to 0.004 eV (0.2%), a wider cell (where the site was the same) by 0.009 eV (0.5%), and more held layers by 0.07 eV (4.1%), where the percentages are of those energies' mean size.", "method": "Plane-wave PAW DFT in our DFT code. rev-vdW-DF2 made the structures and vibrations, from starts that learned potentials proposed, and r²SCAN+rVV10, optB88-vdW and RPBE are single points on those structures. optB88-vdW is close kin to rev-vdW-DF2, so their agreement shows little, and RPBE has no dispersion, so it binds large fragments too weakly. A star marks what is adsorbed. Each fragment is alone in its cell on a clean face, where a film that grows is crowded and rough. Energies are electronic, with no zero-point energy unless they say so. The slab is Hf24Si24, with its lowest 20 atoms held, in a cell of 1.07 nm² by 22.5 Å, with a dipole correction. Its k-mesh is 2×2 shifted for structures and 3×3 for energies, which are extrapolated from a Gaussian smearing of 0.2 eV. Each energy had a search for lower electronic states. rev-vdW-DF2's also tested for a magnet, and the other methods have spin only where it found one. Wavenumbers are with the slab held still, so by the reduced mass the stretch of a bond to one of its atoms is too low, by up to about half where that atom is much the lighter. Reactants and products are each at their lowest found, and apart, from runs that aren't among those timed here. Free molecules and solids were relaxed in rev-vdW-DF2 too, in cells and meshes of their own, and each method has one cutoff for them and the slab. Atoms count as bonded within 1.22 times the sum of their covalent radii plus 0.1 Å, and hollows of different stacking aren't told apart.", "search": "The learned potential PET-MAD began 18 scans and 40 guesses with the bonds half made, and refined the lowest, which it also tried at 24 other places. Another learned potential climbed from 32 copies of the lowest tops. DFT tried 4 of the lowest paths, and a lower one may exist. Moves between sites and conformers are taken to be faster than the step. One calculator jumped between all these structures, which is the likely cause of any warning on its trajectory's energy.", "known_errors": ["Against 15 barriers of small molecules on Ru, Rh, Ir and NiAl, derived from measurements (three are those of functionals that match molecular beams, one of them RPBE), the mean absolute error was 0.41 eV (46% of the mean size) in rev-vdW-DF2, 0.50 (55%) in r²SCAN+rVV10, 0.35 (39%) in optB88-vdW and 0.16 (18%) in RPBE. On average rev-vdW-DF2 put the 7 from the gas 0.56 eV (77%) too low, the 5 splittings on the surface 0.29 eV (31%) too low and the 3 recombinations 0.28 eV (22%) too high. In rev-vdW-DF2, 29 differences between them of over 0.2 eV (0.87 on average) were 58% off, and 86% had the right sign. So rev-vdW-DF2 missed our pass mark (0.2 eV and 25%, with differences under 50% off and 85% right in sign). RPBE met it. Trends between faces are barely tested. No measured case had a halogen, a precursor or a large ligand, or was on Mo or a silicide.", "A random 162 steps were searched again on PET-MAD alone, about three times as hard and from another seed. In rev-vdW-DF2 its top was over 0.1 eV lower (about 14% of a typical barrier) in 24, and that much higher in 11. Only 10 of the lower ones were converged saddles that lead to the products, and those were at most 0.5 eV lower.", "As a test of the program alone, VASP made r²SCAN+rVV10 single points on the same structures for 1099 steps of smaller fragments without spin. Its barriers differed from our DFT code's by a mean 0.004 eV (0.6% of their mean size), and by at most 0.03."], "outcome": "The top is a saddle that was converged on DFT's forces, with a negative curvature along its mode. DFT relaxations from its two sides gave the structures before and after it. Those could stop at 0.05 eV/Å, so either may be a shelf and no true minimum.", "top_above_the_reactants_eV": {"rev-vdW-DF2": 0.14, "r²SCAN+rVV10": 0.2, "optB88-vdW": 0.13, "RPBE": 0.21, "range": "0.08 eV, 47% of their mean size (0.07 eV without RPBE)"}, "top_above_the_free_molecule_eV": {"rev-vdW-DF2": -3.06, "r²SCAN+rVV10": -3.23, "optB88-vdW": -3.05, "RPBE": -1.93, "range": "1.30 eV, 46% of their mean size (0.18 eV without RPBE)", "signs": "agree"}, "reaction_energy_eV": {"rev-vdW-DF2": -0.08, "r²SCAN+rVV10": -0.08, "optB88-vdW": -0.12, "RPBE": -0.14, "range": "0.06 eV, 57% of their mean size (0.04 eV without RPBE)", "signs": "agree"}, "rates": {"about": "By transition-state theory, at kT/h over the highest in free energy of the top and the two sides, with no tunnelling, diffusion or count of equivalent paths. Where two fragments meet, a constant is per site, and is to be multiplied by both coverages. The adsorbate's atoms vibrate harmonically on a rigid slab, with imaginary modes and those under 50 cm⁻¹ raised to that, which understates the entropy of what is loosely bound.", "°C": [200, 300, 400], "forward": {"rev-vdW-DF2_zero_point_change_to_the_top_eV": -0.01, "rev-vdW-DF2_prefactor_over_the_top_at_300_°C_per_s": "3.1e+12", "log10_rate_constant_per_s": {"rev-vdW-DF2": [11.1, 11.4, 11.6], "r²SCAN+rVV10": [10.4, 10.8, 11.1], "optB88-vdW": [11.2, 11.5, 11.6], "RPBE": [10.3, 10.7, 11.0], "range": [0.9, 0.8, 0.6], "range_without_RPBE": [0.8, 0.7, 0.5]}}, "backward": {"rev-vdW-DF2_zero_point_change_to_the_top_eV": -0.01, "rev-vdW-DF2_prefactor_over_the_top_at_300_°C_per_s": "5.2e+12", "log10_rate_constant_per_s": {"rev-vdW-DF2": [10.5, 10.9, 11.2], "r²SCAN+rVV10": [9.9, 10.4, 10.7], "optB88-vdW": [10.2, 10.7, 11.0], "RPBE": [9.1, 9.8, 10.2], "range": [1.4, 1.1, 1.0], "range_without_RPBE": [0.6, 0.5, 0.5]}}, "from_the_gas": {"about": "Of an ideal gas that is trapped at every collision, and then either leaves or takes this step, on 15 sites a nm².", "collisions_per_site_and_s_at_10_Pa": [4800.0, 4400.0, 4000.0], "log10_chance_per_collision": {"rev-vdW-DF2": [0.0, 0.0, 0.0], "r²SCAN+rVV10": [0.0, 0.0, 0.0], "optB88-vdW": [0.0, 0.0, 0.0], "RPBE": [0.0, 0.0, 0.0], "range": [0.0, 0.0, 0.0], "range_without_RPBE": [0.0, 0.0, 0.0]}}}, "in_rev-vdW-DF2": {"apart": {"SiI2*": "I to 1 Hf (×2); Si to 2 Hf and 1 Si", "I*": "I to 1 Hf", "SiI*": "Si to 2 Hf and 1 Si; I to 1 Hf"}, "along_the_path": {"before": {"eV_against_the_top_on_the_structures_mesh": -0.13, "parting_I1–Si2_Å": 2.68, "bonded": "I to 1 Hf (×2); Si to 1 Hf"}, "top": {"eV_against_the_top_on_the_structures_mesh": 0.0, "parting_I1–Si2_Å": 3.33, "bonded": "I to 1 Hf (×2); Si to 2 Hf and 1 Si"}, "after": {"eV_against_the_top_on_the_structures_mesh": -0.13, "parting_I1–Si2_Å": 4.25, "bonded": "I to 1 Hf (×2); Si to 2 Hf and 1 Si"}}, "at_the_top": {"bonds_to_the_slab_Å": {"I1–Hf(s)": [2.83], "Si2–Hf(s)": [2.6, 3.17], "Si2–Si(s)": [2.76], "I3–Hf(s)": [2.95]}, "own_bonds_Å": {"Si2–I3": 2.6}, "bader_charge_e": -0.78, "bader_charges_e": {"I1": -0.51, "Si2": 0.13, "I3": -0.4}, "work_function_eV": {"clean": 4.4, "with_it": 4.67}, "d_band_centre_of_the_bonded_atoms_when_clean_eV": 1.4, "largest_move_of_a_slab_atom_Å": 0.24, "wavenumbers_cm-1": "97i 30 38 44 60 94 118 158 308", "structure_Å": "I1 0.00 0.00 2.56; Si2 2.80 -1.51 1.59; I3 2.17 -3.82 2.61; Hf(s) -0.03 0.62 -0.20; Hf(s) 2.98 -0.72 -0.88; Hf(s) 2.35 -3.99 -0.33; Si(s) 4.70 -2.73 -0.01"}}, "notes": ["No barrier was sought between the gas and its adsorbed state."], "run_times": ["a search for a fragment's poses with the learned potential PET-MAD (51 atoms): 249 s on 16 vCPUs (AMD EPYC).", "a search for a step's saddles with the learned potential PET-MAD (51 atoms): 347 s on 16 vCPUs (AMD EPYC).", "rev-vdW-DF2 search for a saddle and its ends in our DFT code, with the learned potential PET-MAD choosing the steps, 2 runs (51 atoms): 212 to 363 s each on 16 vCPUs (AMD EPYC, Intel Xeon).", "rev-vdW-DF2 relaxation of a slab in our DFT code (48 atoms): 69 s on 16 vCPUs (Intel Xeon).", "rev-vdW-DF2 single point on a slab in our DFT code, with a search for lower electronic states, 3 runs (48 to 51 atoms): 25 to 248 s each on 16 vCPUs (AMD EPYC, Intel Xeon).", "r²SCAN+rVV10 single point on a slab in our DFT code, with a search for lower electronic states, 2 runs (48 to 51 atoms): 90 to 140 s each on 16 vCPUs (AMD EPYC).", "optB88-vdW single point on a slab in our DFT code, with a search for lower electronic states, 2 runs (48 to 51 atoms): 35 to 50 s each on 16 vCPUs (AMD EPYC).", "RPBE single point on a slab in our DFT code, with a search for lower electronic states, 2 runs (48 to 51 atoms): 24 to 52 s each on 16 vCPUs (AMD EPYC, Intel Xeon).", "searches for saddles and their ends with a learned potential, and not DFT (51 atoms): 23 s on one shared H100.", "rev-vdW-DF2 force constants of an adsorbate by finite differences in our DFT code (51 atoms): 171 s on 16 vCPUs (AMD EPYC)."]}